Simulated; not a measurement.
{"formula": "LiF3", "space_group": "R-3m", "property": "refractive index and optical absorption", "method": {"name": "r²SCAN by independent particles, moved to HSE06's gap, without excitons, local fields, phonons or spin–orbit coupling", "program": "dft", "known_error": "In our tests on 54 crystals with direct gaps over 1.2 eV, it missed the refractive index measured below the gap by 3% on average, while Abbe numbers were about a quarter too high, and absorption near the edge was often only half the measured."}, "notes": ["The onsets rest on HSE06's gap, which is too narrow in such halides, and leave out excitons, which lower a real edge and so take back part of that error. In our tests on five, that gap lay from 1.5 eV under the measured edge of absorption to 0.3 above it.", "Coordinates of k are in the reciprocal axes of the conventional cell.", "The remaining notes are on the crystal's structure and ground state.", "DFT overbinds the F₃⁻ ion. In our test of the free ion, F⁻ and F₂ bind by 1.03 eV in CCSD(T), but by 1.76 in r²SCAN and 1.24 in HSE06. So a crystal that holds it can seem more stable than it is, by about that difference for each ion. In our tests on three salts of Br₃⁻ and I₃⁻, which are measured from the solid halogens, r²SCAN and HSE06 differed by under 0.1 eV, against 0.6 to 0.7 for those of F₃⁻.", "The gap of a halide in r²SCAN is typically 25 to 35% too narrow, by our tests."], "values": {"refractive_index_at_long_wavelengths": 1.77, "electronic_permittivity": 3.54, "refractive_index_at_589_nm": 1.85, "refractive_index_at_589_nm_by_polarisation": {"across c": 1.33, "along c": 2.91}, "birefringence_at_long_wavelengths": 1.351, "birefringence_at_589_nm": 1.579, "abbe_number": 12, "onset_of_direct_absorption_at_1_per_μm_eV": 4.06, "onset_above_band_gap_eV": 0.04, "onset_of_direct_absorption_at_10_per_μm_eV": 4.17, "direct_absorption_at_589_nm_per_μm": 0, "efficiency_of_an_ideal_solar_cell_0.5_μm_thick_by_direct_absorption_percent": 0.0}, "structure": {"cell": {"a": 3.082, "c": 15.765}, "sites": [["Li", "3a", 0, 0, 0], ["F", "3b", 0, 0, 0.5], ["F", "6c", 0, 0, 0.3927]], "relaxed_in": "r²SCAN", "starting_structure": "a calculated one from the Alexandria database"}, "ground_state": {"method": "r²SCAN", "program": "dft", "energy_above_hull_meV_per_atom": 102, "magnetic_order": "none"}, "notes_on_the_results": {"notes": ["Every transition is moved up by 1.31 eV, which makes the least direct gap 4.06 eV, as in HSE06. The band gap in HSE06 is 4.03 eV, and without phonons nothing is absorbed between the two.", "The transition across r²SCAN's least direct gap, at the zone-boundary point k = (0, 0, 1.5), is forbidden or nearly so: its Kane energy 2|p|²/m is under 0.01 eV. The first transition at that point whose mean Kane energy is 1 eV or more lies 0.28 eV higher.", "The polarisations' onsets lie close together: their spread, from where one reaches 1 per μm to where all do, is 0.05 eV.", "Up to 11 eV, the mean ε₂, smoothed by 0.1 eV, has a peak of 16 at 4.6 eV.", "The mean indices, the absorption, its onsets and the efficiency are from n and k averaged over the three principal polarisations, whose permittivities are the eigenvalues of the complex tensor. The electronic permittivity is the mean of those eigenvalues in the static limit, and so needn't be the mean index squared.", "At photon energies where a polarisation has a negative ε₁ and an ε₂ under 0.05, it reflects light and hardly absorbs it, so its k counts as zero in the absorption, the onsets and the efficiency."]}, "run_times": {"this_property": ["HSE06 single point with band energies (4 atoms, 256 k-points, bands at 1 k-point): 6 s on 16 vCPUs (Intel Xeon).", "r²SCAN single point with independent-particle optics (4 atoms, 392 k-points, 24 bands, k·p interpolation between the k-points): 17 s on 4 vCPUs (Intel Xeon).", "r²SCAN single point with independent-particle optics (4 atoms, 392 k-points, 1 k-point for the optics, 7 empty bands): 5 s on 4 vCPUs (Intel Xeon).", "Together these used 3.1 vCPU-minutes."]}}